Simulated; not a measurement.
{"formula": "Fe3Ga4", "space_group": "C2/m", "property": "plasma frequency and Fermi velocity", "method": {"name": "r²SCAN", "program": "The DFT code and BoltzTraP2 26.3.1", "known_error": "In our tests on 28 metals, its plasma frequencies missed the measured ones by 13% in the median and were mostly too high, most of all in the magnets Fe and FeSn, at 1.7 and 2.6 times the measured."}, "notes": ["BoltzTraP2 interpolated the bands from 2074 irreducible k-points. The sums over the Fermi surface are at 300 K, without spin–orbit coupling. The plasma frequency is Drude's, unscreened. All electrons are taken to have one mean free path λ, which isn't calculated. Correlations that make electrons heavier are left out.", "These are the figures of the magnetic order that is given, and can change much with that order.", "The remaining notes are on the crystal's structure and ground state.", "r²SCAN can give a metal moments that are too large, or that the real one lacks, and can choose the wrong order."], "values": {"plasma_frequency_eV": 1.5, "rms_fermi_velocity_1e5_m_per_s": 1.79, "resistivity_times_mean_free_path_1e-16_ohm_m2": 44.5, "lowest_plasma_frequency_eV": 1.24, "highest_plasma_frequency_eV": 1.71, "resistivity_times_mean_free_path_along_best_axis_1e-16_ohm_m2": 37.8, "resistivity_times_mean_free_path_along_worst_axis_1e-16_ohm_m2": 57.4}, "structure": {"cell": {"a": 10.075, "b": 7.624, "c": 7.806, "beta": 106.38}, "sites": [["Fe", "2a", 0, 0, 0], ["Fe", "4i", 0.2212, 0, 0.6398], ["Fe", "4i", 0.4914, 0, 0.3056], ["Fe", "8j", 0.136, 0.2019, 0.8473], ["Ga", "4i", 0.0406, 0, 0.3476], ["Ga", "4i", 0.2664, 0, 0.0807], ["Ga", "8j", 0.1086, 0.2965, 0.1514], ["Ga", "8j", 0.1467, 0.3159, 0.5465]], "relaxed_in": "r²SCAN", "starting_structure": "a measured one from the Crystallography Open Database"}, "ground_state": {"method": "r²SCAN", "program": "dft", "energy_above_hull_meV_per_atom": 0, "magnetic_order": "antiferromagnetic"}, "notes_on_the_results": {"notes": ["The plasma frequency is 1.71 eV along b, 1.50 at 6° from the normal to the bc plane and 1.24 at 6° from c, with a root mean square of 1.50.", "The resistivity times λ is 37.8 × 10⁻¹⁶ Ω m² along b, 42.5 normal to the bc plane and 57.4 along c, with a harmonic mean of 44.5."]}, "run_times": {"this_property": ["r²SCAN single point with band energies, 25 runs (42 atoms, 192 k-points, spin-polarised): from 3.4 min (bands at 44 k-points) to 33 min (bands at 121 k-points) on 16 vCPUs, summing to 3.8 h.", "BoltzTraP2, band interpolation and Boltzmann transport, 5 runs (42 atoms): from 3 s (24 bands, 44 irreducible k-points) to 29 s (26 bands, 2,074 irreducible k-points) on 4 vCPUs, summing to 48 s.", "Together these used 60 vCPU-hours."]}}